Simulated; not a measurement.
{"formula": "Ni2PdGe2", "space_group": "Immm", "property": "orbital make-up of the electronic states", "method": {"name": "r²SCAN, with Löwdin's projections of the states", "program": "our DFT code", "known_error": "In our tests on 61 crystals, our DFT code and VASP agreed within 0.05 eV on a centre and 1 point on a share nine times in ten, but another choice of orbitals often changes a share by 10 to 60% of itself, and typically moves a centre by 0.1 eV, or by 0.3 for an early metal's d and 0.7 for a metal's p."}, "notes": ["Our DFT code projects the states on free atoms' orbitals, made orthogonal by Löwdin's method, and our own script averages over energy, so counts and shares are approximate.", "A shell's centre is the mean energy of the middle 80% of its filled states, over all its element's atoms, and its marks are the means around their 10% and 90% points. Its count includes its share of the bonds, so a formally empty shell has one too.", "Energies are from the Fermi level, and states are counted down to −12 eV, or −17 for Ge 4s and Ge 4p. A shell may have gaps between its marks, so its centre is a mean and needn't be a level. Weight in a distant band can pull a mark far out, and the centre too.", "Densities of states are of both spins, and are converged to about 5%, except beside narrow peaks and in dips. Those at the Fermi level are averaged over about 0.1 eV, so beside a steep edge they take in its tail.", "The rest of the states lies in shells that aren't named, such as most elements' outer s, or in no orbital, as between the atoms. Most metals' empty p shells aren't projected on, so their neighbours' counts and shares take in part of that weight."], "values": {"filled_shells": {"Ni 3d": {"electrons_per_atom": 8.9, "centre_eV": -2.2, "lower_mark_eV": -4.0, "upper_mark_eV": -1.0}, "Pd 4d": {"electrons_per_atom": 9.3, "centre_eV": -3.55, "lower_mark_eV": -5.5, "upper_mark_eV": -1.7}, "Ge 4s": {"electrons_per_atom": 1.5, "centre_eV": -9.54, "lower_mark_eV": -11.8, "upper_mark_eV": -3.6}, "Ge 4p": {"electrons_per_atom": 2.9, "centre_eV": -4.42, "lower_mark_eV": -7.9, "upper_mark_eV": -1.3}}, "states_at_the_fermi_level_per_eV_per_atom": 0.41, "mean_states_per_eV_per_atom_in_ranges_from_the_fermi_level": {"−1.5 to 0 eV": 0.81, "−0.3 to 0 eV": 0.4, "0 to 0.3 eV": 0.35, "0 to 1.5 eV": 0.34}, "shares_at_the_fermi_level_percent": {"Ni 3d": 45, "Ge 4p": 30, "Pd 4d": 11, "Ge 4s": 6, "the rest": 7}, "states_at_the_fermi_level_per_eV_per_atom_of_its_element": {"Ni 3d": 0.46, "Pd 4d": 0.23, "Ge 4s": 0.06, "Ge 4p": 0.31}}, "structure": {"cell": {"a": 2.805, "b": 3.686, "c": 13.058}, "sites": [["Ni", "4i", 0, 0, 0.1902], ["Pd", "2b", 0, 0.5, 0.5], ["Ge", "4i", 0, 0, 0.3704]], "relaxed_in": "r²SCAN", "starting_structure": "a calculated one from the Alexandria database"}, "ground_state": {"method": "r²SCAN", "program": "our DFT code", "energy_above_hull_meV_per_atom": 107, "magnetic_order": "none"}, "notes_on_the_results": {"notes": ["Within 1.5 eV of the Fermi level the density of states, per eV and atom and averaged over about 0.1 eV, is highest (1.66) at the lower end of that range. Within 1.5 eV of the Fermi level it is lowest (0.29) at +0.40 eV."]}, "run_times": {"this_property": ["Our DFT code, r²SCAN single point with density of states (5 atoms, 13×13×13 k-mesh, 24×24×24 k-mesh for the density of states): 47 s on 16 vCPUs (Intel Xeon)."]}}